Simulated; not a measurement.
{"material": "amorphous ZrO₂ on monolayer WS₂", "family": "amorphous insulators on monolayer channels", "design": {"channel": "WS2", "host": "Zr", "guest": null, "share": 0.2, "nitrogen": 0}, "what": "one periodic stack of amorphous ZrO₂ and monolayer WS₂, with two interfaces", "formula": "W12Zr37H8O78S24", "method": "A stack is periodic, with one perfect trigonal prismatic sheet of 12 formula units between the two faces of a film of the insulator. The film was melted and quenched alone by the learned potential PET-MAD, with every mass set to 25 u, and four hydrogens on each face, which extra anions balance (two H₂O in an oxide). Restraints kept it within 21 Å, the anions apart, and each hydrogen on an anion near its face. That potential, with D3's dispersion, laid the sheet on the film and set the stack's height. Then r²SCAN+rVV10 relaxed its atoms for up to about eight steps at Γ, and r²SCAN at one other k-point lined up the sheet and the film's middle by the potentials at their atoms. The insulator's edges are medians over 6 cells of the glass alone, which PET-MAD quenched and r²SCAN relaxed. They are from PBE0 with 1/ε∞ of exact exchange, in one snapshot of PET-MAD's zero-point and 300 K vibrations. The sheet is cut from the 2H crystal, as r²SCAN+rVV10 relaxes that. Its edges are the free sheet's in HSE06, each moved as spin–orbit coupling moves r²SCAN's. The code is our DFT code, but for the crystal, the spin–orbit shifts and the glass's ε∞, which are VASP's.", "check_against_measurements": {"summary": "This method failed its check, against 20 barriers for holes by photoemission on MoS₂ and WS₂ of one or more layers. A change of insulator was 1.31 eV off (root mean square), where 0.5 was allowed and predicting no change gives 1.28. The values were 1.0 eV off, and the worst, one each of TiO₂ and ZnO, 2.5 eV. Three changes of channel on silica were 0.95 eV off, against 0.57. Six conduction edges by internal photoemission were from 0.4 eV too low to 1.4 eV too high. These figures are from before hydrogen was tethered to the anions in the melt. The channel's gap, which the barrier for electrons subtracts, is unchecked, as are the density, the permittivity and the bonds.", "properties": {}}, "caveats": ["The barriers rest on the dipoles of the film's faces, which the potential and the assumed amount of hydrogen set, and the standard errors leave that out. The potential feels no long-range field, and nothing keeps a film unpolarised. So a stack's barriers are for the film's middle, between faces whose own can differ by 2 eV. An insulator that is grown on a sheet may meet it quite differently, and its screening of the sheet's gap isn't included.", "A stack has a gap if r²SCAN gives it over 0.3 eV at its one k-point. The others are averaged in, and the mean is unsound if they are the majority.", "By our own rule, a cell is partly crystallised if its cations' strongest Bragg peak is over half a perfect crystal's. Glassy ones have 0.15 to 0.4 of it, and some lie between.", "The hybrid's gaps of these glasses can miss those of real films by about 2 eV either way. Silica's is 9.9 eV against a measured 8.9 (Afanas'ev and Stesmans, 2000).", "The quick quench leaves defects in some films, such as molecules of water, or silicon with under four anions."], "against_photoemission": "In this design's mean, the barrier for holes is 0.22 eV below one group's measured value.", "this_stack": {"electron_barrier_ev": 1.59, "hole_barrier_ev": 1.768, "r2scan_gap_at_one_k_point_ev": 2.445}, "mean_of_all_stacks": {"electron_barrier_ev": 1.363, "hole_barrier_ev": 1.994, "percent_with_a_gap": 100.0}, "partly_crystallised": false, "strongest_bragg_peak_of_the_cations": 0.336, "closest_pair_across_without_hydrogen": {"atoms": "S–O", "angstrom": 2.89}, "hydrogens_on_no_anion": 0, "oxygens_with_two_or_more_hydrogens": 1, "quench_ps": 13.8, "structure_from_learned_potential": {"lattice_angstrom": [[10.97, 0.0, 0.0], [-5.485, 9.5, 0.0], [0.0, 0.0, 23.818]], "sites_fractional": [["W", 0.1524, 0.6609, 0.055], ["S", 0.8176, 0.329, 0.9925], ["S", 0.8195, 0.3279, 0.1214], ["W", 0.3191, 0.9946, 0.055], ["S", 0.9858, 0.6604, 0.9897], ["S", 0.9874, 0.6629, 0.121], ["W", 0.1534, 0.161, 0.0545], ["S", 0.82, 0.8282, 0.9886], ["S", 0.8197, 0.8286, 0.1201], ["W", 0.32, 0.4944, 0.0545], ["S", 0.9872, 0.1633, 0.989], ["S", 0.9863, 0.1607, 0.1201], ["W", 0.4864, 0.8276, 0.0547], ["S", 0.152, 0.494, 0.9894], ["S", 0.1535, 0.4937, 0.12], ["W", 0.4862, 0.3278, 0.0552], ["S", 0.1532, 0.9945, 0.9889], ["S", 0.1526, 0.995, 0.1204], ["W", 0.653, 0.6618, 0.0546], ["S", 0.3203, 0.3276, 0.9891], ["S", 0.3188, 0.3281, 0.1203], ["W", 0.8191, 0.9943, 0.0542], ["S", 0.4858, 0.6609, 0.9887], ["S", 0.4859, 0.6612, 0.1204], ["W", 0.6513, 0.16, 0.0561], ["S", 0.3187, 0.8274, 0.9895], ["S", 0.3195, 0.8279, 0.1203], ["W", 0.8191, 0.4962, 0.0563], ["S", 0.4865, 0.161, 0.9897], ["S", 0.4851, 0.161, 0.1211], ["W", 0.9862, 0.8281, 0.0547], ["S", 0.6533, 0.4946, 0.9897], ["S", 0.6517, 0.4957, 0.1211], ["W", 0.9861, 0.3278, 0.0554], ["S", 0.6526, 0.9958, 0.9891], ["S", 0.6531, 0.9936, 0.1205], ["O", 0.439, 0.0971, 0.6893], ["Zr", 0.4398, 0.5903, 0.5582], ["O", 0.4083, 0.5166, 0.2692], ["O", 0.1782, 0.625, 0.2338], ["O", 0.3131, 0.1532, 0.4624], ["O", 0.644, 0.7438, 0.5933], ["Zr", 0.3451, 0.3189, 0.6908], ["Zr", 0.5975, 0.8692, 0.6492], ["O", 0.9399, 0.8004, 0.8145], ["O", 0.2848, 0.4474, 0.7367], ["Zr", 0.143, 0.1806, 0.48], ["O", 0.8476, 0.5958, 0.6072], ["Zr", 0.2429, 0.6832, 0.6286], ["O", 0.937, 0.9753, 0.7422], ["O", 0.6915, 0.354, 0.5075], ["O", 0.2309, 0.5387, 0.5502], ["Zr", 0.7243, 0.3586, 0.4212], ["Zr", 0.9171, 0.1119, 0.6969], ["Zr", 0.3517, 0.7988, 0.776], ["Zr", 0.6557, 0.1773, 0.6886], ["O", 0.4792, 0.9904, 0.8004], ["O", 0.5759, 0.0377, 0.6151], ["Zr", 0.1067, 0.0049, 0.8015], ["O", 0.8217, 0.6571, 0.7237], ["O", 0.4707, 0.6524, 0.476], ["O", 0.8814, 0.2844, 0.8804], ["O", 0.2198, 0.6789, 0.4538], ["Zr", 0.2418, 0.5322, 0.2859], ["O", 0.4468, 0.3489, 0.7733], ["O", 0.8275, 0.1371, 0.3588], ["Zr", 0.9139, 0.4588, 0.6275], ["O", 0.6663, 0.3547, 0.3402], ["O", 0.6301, 0.2641, 0.7582], ["Zr", 0.6744, 0.4672, 0.7676], ["O", 0.8655, 0.4977, 0.7931], ["O", 0.2361, 0.1314, 0.7348], ["O", 0.0293, 0.9555, 0.4969], ["O", 0.3461, 0.2161, 0.3235], ["O", 0.4372, 0.6954, 0.811], ["O", 0.7239, 0.9264, 0.8296], ["Zr", 0.353, 0.9802, 0.4579], ["O", 0.3777, 0.2112, 0.5989], ["O", 0.2063, 0.4904, 0.37], ["O", 0.939, 0.3468, 0.5619], ["Zr", 0.6682, 0.027, 0.423], ["O", 0.71, 0.3006, 0.6171], ["Zr", 0.0367, 0.2527, 0.8561], ["O", 0.294, 0.3396, 0.5252], ["O", 0.8872, 0.3045, 0.6914], ["O", 0.4297, 0.7659, 0.5904], ["Zr", 0.0885, 0.4446, 0.7336], ["O", 0.038, 0.601, 0.6921], ["Zr", 0.6211, 0.5991, 0.4519], ["O", 0.3914, 0.7811, 0.6948], ["O", 0.805, 0.2286, 0.4549], ["O", 0.2483, 0.9147, 0.5314], ["Zr", 0.5714, 0.7065, 0.3036], ["Zr", 0.0463, 0.7926, 0.5667], ["O", 0.9213, 0.8539, 0.6037], ["O", 0.7872, 0.6004, 0.4109], ["O", 0.7085, 0.0041, 0.5078], ["O", 0.6765, 0.8627, 0.3717], ["O", 0.5779, 0.4592, 0.6822], ["O", 0.9498, 0.4656, 0.4137], ["O", 0.6489, 0.3649, 0.8605], ["O", 0.5366, 0.384, 0.4295], ["O", 0.9508, 0.8928, 0.3601], ["Zr", 0.5177, 0.3989, 0.3406], ["O", 0.1531, 0.6058, 0.7872], ["O", 0.0086, 0.2537, 0.7726], ["O", 0.2886, 0.0956, 0.8425], ["Zr", 0.399, 0.5016, 0.8099], ["O", 0.1136, 0.2272, 0.6605], ["O", 0.6631, 0.7663, 0.7039], ["O", 0.4584, 0.8806, 0.4279], ["O", 0.7263, 0.8713, 0.2623], ["O", 0.0612, 0.0664, 0.2813], ["O", 0.2002, 0.872, 0.773], ["O", 0.6647, 0.5781, 0.2908], ["O", 0.1825, 0.9171, 0.4029], ["O", 0.204, 0.8495, 0.6314], ["O", 0.809, 0.0196, 0.6219], ["O", 0.0438, 0.3371, 0.2943], ["Zr", 0.4125, 0.1263, 0.7785], ["O", 0.3975, 0.7228, 0.3223], ["Zr", 0.95, 0.7911, 0.435], ["Zr", 0.4703, 0.2941, 0.5205], ["O", 0.571, 0.5113, 0.5317], ["Zr", 0.7614, 0.804, 0.7825], ["O", 0.0715, 0.6189, 0.5755], ["O", 0.2402, 0.4004, 0.8619], ["O", 0.5576, 0.1344, 0.4188], ["O", 0.3547, 0.4529, 0.6239], ["O", 0.0151, 0.1469, 0.5471], ["O", 0.4953, 0.1113, 0.5277], ["O", 0.5081, 0.5781, 0.3774], ["O", 0.6257, 0.5988, 0.8125], ["Zr", 0.3673, 0.6708, 0.4091], ["Zr", 0.0049, 0.3235, 0.391], ["Zr", 0.7198, 0.1947, 0.542], ["O", 0.1295, 0.4715, 0.6483], ["O", 0.092, 0.3526, 0.4672], ["Zr", 0.0062, 0.6821, 0.7658], ["Zr", 0.1417, 0.3378, 0.5875], ["O", 0.0282, 0.076, 0.8611], ["O", 0.6974, 0.028, 0.7136], ["Zr", 0.8472, 0.9388, 0.5473], ["Zr", 0.0662, 0.5296, 0.4951], ["Zr", 0.1715, 0.0663, 0.355], ["O", 0.0905, 0.169, 0.3957], ["Zr", 0.3829, 0.0321, 0.6059], ["O", 0.9888, 0.6801, 0.4917], ["O", 0.7811, 0.7877, 0.4792], ["Zr", 0.7229, 0.6471, 0.6485], ["Zr", 0.8527, 0.9847, 0.3218], ["H", 0.192, 0.6937, 0.2057], ["H", 0.7584, 0.6001, 0.3014], ["H", 0.1095, 0.149, 0.2582], ["H", 0.9661, 0.3172, 0.2699], ["H", 0.7345, 0.3584, 0.8579], ["H", 0.6549, 0.9561, 0.826], ["H", 0.8105, 0.2375, 0.9086], ["H", 0.6615, 0.423, 0.8931]]}, "structure_after_r2scan": {"lattice_angstrom": [[10.97, 0.0, 0.0], [-5.485, 9.5, 0.0], [0.0, 0.0, 23.818]], "sites_fractional": [["W", 0.1326, 0.6583, 0.0538], ["S", 0.7988, 0.3259, 0.9894], ["S", 0.7996, 0.3254, 0.1209], ["W", 0.2992, 0.9921, 0.0538], ["S", 0.9653, 0.6579, 0.988], ["S", 0.967, 0.6599, 0.1199], ["W", 0.1337, 0.1585, 0.054], ["S", 0.7999, 0.8256, 0.9873], ["S", 0.7995, 0.8256, 0.1194], ["W", 0.2997, 0.4917, 0.0537], ["S", 0.968, 0.1605, 0.9884], ["S", 0.9661, 0.1579, 0.1198], ["W", 0.4664, 0.8253, 0.0532], ["S", 0.132, 0.4909, 0.9879], ["S", 0.1337, 0.4922, 0.1199], ["W", 0.4661, 0.3249, 0.0545], ["S", 0.1332, 0.9921, 0.9875], ["S", 0.1327, 0.9916, 0.1199], ["W", 0.6331, 0.6593, 0.0534], ["S", 0.3005, 0.3247, 0.9882], ["S", 0.2994, 0.3255, 0.1201], ["W", 0.7995, 0.9918, 0.0535], ["S", 0.4658, 0.658, 0.9873], ["S", 0.4666, 0.6593, 0.1192], ["W", 0.6326, 0.1586, 0.0547], ["S", 0.2988, 0.8252, 0.9876], ["S", 0.2999, 0.8253, 0.1192], ["W", 0.7995, 0.4923, 0.0548], ["S", 0.4666, 0.1588, 0.9883], ["S", 0.4653, 0.1579, 0.1203], ["W", 0.9663, 0.8258, 0.0536], ["S", 0.6331, 0.4912, 0.9884], ["S", 0.6324, 0.4931, 0.1201], ["W", 0.966, 0.3257, 0.0545], ["S", 0.6331, 0.9932, 0.9877], ["S", 0.6329, 0.9907, 0.1197], ["O", 0.4536, 0.0966, 0.6922], ["Zr", 0.4554, 0.5936, 0.5566], ["O", 0.3705, 0.5374, 0.2506], ["O", 0.1342, 0.651, 0.2482], ["O", 0.3314, 0.1608, 0.4686], ["O", 0.6582, 0.7458, 0.5941], ["Zr", 0.3611, 0.3307, 0.6911], ["Zr", 0.6116, 0.8721, 0.6497], ["O", 0.9528, 0.8119, 0.8173], ["O", 0.302, 0.4607, 0.7367], ["Zr", 0.1585, 0.1838, 0.4813], ["O", 0.8619, 0.5992, 0.609], ["Zr", 0.2619, 0.6881, 0.6267], ["O", 0.9538, 0.9834, 0.743], ["O", 0.707, 0.3571, 0.5092], ["O", 0.2451, 0.5443, 0.5499], ["Zr", 0.7387, 0.3609, 0.4235], ["Zr", 0.9316, 0.1177, 0.6968], ["Zr", 0.3625, 0.8094, 0.7754], ["Zr", 0.6703, 0.1798, 0.6897], ["O", 0.4945, 0.0007, 0.7997], ["O", 0.5886, 0.04, 0.6167], ["Zr", 0.1247, 0.0123, 0.8013], ["O", 0.8367, 0.6642, 0.7268], ["O", 0.4762, 0.6477, 0.4729], ["O", 0.875, 0.2672, 0.8806], ["O", 0.2253, 0.6748, 0.4524], ["Zr", 0.2159, 0.5491, 0.2855], ["O", 0.4594, 0.3632, 0.7739], ["O", 0.8349, 0.1215, 0.3617], ["Zr", 0.928, 0.462, 0.6291], ["O", 0.6812, 0.3495, 0.3417], ["O", 0.6522, 0.2826, 0.7549], ["Zr", 0.6836, 0.479, 0.7689], ["O", 0.8634, 0.5148, 0.8081], ["O", 0.2577, 0.1412, 0.7358], ["O", 0.0394, 0.9558, 0.4984], ["O", 0.3496, 0.202, 0.323], ["O", 0.4492, 0.7094, 0.8121], ["O", 0.7407, 0.9412, 0.8312], ["Zr", 0.3645, 0.9879, 0.4597], ["O", 0.395, 0.2188, 0.6022], ["O", 0.2077, 0.4894, 0.3683], ["O", 0.9538, 0.3487, 0.5623], ["Zr", 0.6739, 0.0221, 0.4255], ["O", 0.7245, 0.303, 0.6181], ["Zr", 0.0468, 0.2577, 0.8575], ["O", 0.3088, 0.3456, 0.5271], ["O", 0.9022, 0.3036, 0.6914], ["O", 0.4467, 0.7708, 0.5888], ["Zr", 0.1043, 0.4494, 0.7339], ["O", 0.0325, 0.5892, 0.6982], ["Zr", 0.6301, 0.6036, 0.4465], ["O", 0.4032, 0.783, 0.6945], ["O", 0.8153, 0.2262, 0.4557], ["O", 0.2618, 0.9184, 0.5335], ["Zr", 0.5419, 0.6761, 0.2947], ["Zr", 0.0596, 0.7949, 0.5683], ["O", 0.934, 0.8564, 0.6052], ["O", 0.799, 0.6, 0.4113], ["O", 0.7211, 0.0046, 0.5098], ["O", 0.664, 0.8449, 0.3751], ["O", 0.5918, 0.4706, 0.6824], ["O", 0.9599, 0.4626, 0.416], ["O", 0.6203, 0.3326, 0.8561], ["O", 0.5494, 0.3855, 0.4303], ["O", 0.9502, 0.8824, 0.3594], ["Zr", 0.5229, 0.3778, 0.3431], ["O", 0.1629, 0.6079, 0.7889], ["O", 0.0245, 0.2601, 0.7739], ["O", 0.306, 0.1033, 0.8435], ["Zr", 0.4105, 0.515, 0.8114], ["O", 0.1306, 0.2366, 0.6616], ["O", 0.6793, 0.7736, 0.7053], ["O", 0.4633, 0.8808, 0.4312], ["O", 0.7092, 0.8404, 0.2619], ["O", 0.0423, 0.0665, 0.2818], ["O", 0.2064, 0.8723, 0.7758], ["O", 0.6204, 0.5322, 0.2783], ["O", 0.1885, 0.9262, 0.405], ["O", 0.217, 0.8508, 0.6331], ["O", 0.8227, 0.0227, 0.622], ["O", 0.0273, 0.3478, 0.2964], ["Zr", 0.4351, 0.1449, 0.7812], ["O", 0.3919, 0.7243, 0.3225], ["Zr", 0.9616, 0.7918, 0.4364], ["Zr", 0.4869, 0.3019, 0.5233], ["O", 0.5877, 0.5198, 0.5276], ["Zr", 0.7783, 0.8156, 0.7851], ["O", 0.0841, 0.6216, 0.5768], ["O", 0.2494, 0.4118, 0.8625], ["O", 0.5686, 0.1359, 0.4211], ["O", 0.3697, 0.4623, 0.6237], ["O", 0.0317, 0.1496, 0.5486], ["O", 0.5094, 0.1161, 0.5305], ["O", 0.5041, 0.5614, 0.3699], ["O", 0.6364, 0.611, 0.8146], ["Zr", 0.3733, 0.6716, 0.4075], ["Zr", 0.0118, 0.3165, 0.3921], ["Zr", 0.7327, 0.1958, 0.5438], ["O", 0.1429, 0.4793, 0.6484], ["O", 0.1054, 0.3515, 0.4676], ["Zr", 0.0132, 0.6807, 0.7723], ["Zr", 0.1557, 0.3433, 0.5875], ["O", 0.0475, 0.0865, 0.8612], ["O", 0.7122, 0.0307, 0.7145], ["Zr", 0.8604, 0.9405, 0.5476], ["Zr", 0.076, 0.5292, 0.4959], ["Zr", 0.1647, 0.0571, 0.3499], ["O", 0.1073, 0.169, 0.3968], ["Zr", 0.3964, 0.0373, 0.6086], ["O", 0.0, 0.6813, 0.4931], ["O", 0.7899, 0.7891, 0.4778], ["Zr", 0.7426, 0.6575, 0.6503], ["Zr", 0.8327, 0.9544, 0.3234], ["H", 0.1531, 0.7127, 0.2167], ["H", 0.7185, 0.562, 0.2732], ["H", 0.0789, 0.1506, 0.2593], ["H", 0.9409, 0.3166, 0.2759], ["H", 0.7162, 0.3482, 0.8585], ["H", 0.6598, 0.9536, 0.8263], ["H", 0.7855, 0.181, 0.8802], ["H", 0.6045, 0.3689, 0.8908]]}, "definitions": "The barrier for holes is the channel's valence edge less the insulator's, and that for electrons is the insulator's conduction edge less the channel's. By our own rule, the glass's valence edge passes over one filled level for every 20 anions, which in oxides usually puts it 0.2 to 0.7 eV under the highest, and with nitrogen can put it further. Its conduction edge passes over up to as many empty levels that are spread over fewer than ten atoms.", "run_times": ["r²SCAN and HSE06 on the channel in our DFT code, 2 runs (3 to 12 atoms): 22 to 28 s each on 16 vCPUs (AMD EPYC, Intel Xeon).", "melt, quench and vibrations of the glass with PET-MAD, 6 runs (99 atoms): 888 to 1,535 s each on 4 vCPUs (AMD EPYC, Intel Xeon).", "r²SCAN relaxation of the glass in our DFT code, 6 runs (99 atoms): 70 to 394 s each on 16 vCPUs (AMD EPYC, Intel Xeon).", "levels of the glass in our DFT code, once with HSE06 and twice with dielectric-dependent PBE0, 6 runs (99 atoms): 195 to 486 s each on 16 vCPUs (AMD EPYC, Intel Xeon).", "melt and quench of the film with PET-MAD, 16 runs (123 atoms): 1,994 to 2,267 s each on 4 vCPUs (AMD EPYC).", "relaxation of the sheet on the film with PET-MAD and D3, 16 runs (159 atoms): 308 to 803 s each on 4 vCPUs (AMD EPYC, Intel Xeon).", "r²SCAN+rVV10 relaxation of the stack in our DFT code, 16 runs (159 atoms): 62 to 184 s each on 16 vCPUs (AMD EPYC, Intel Xeon)."]}